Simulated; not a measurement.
{"formula": "BaFeSi4O10", "space_group": "P4/nmm", "property": "magnetic ordering temperature, exchange couplings and magnons", "method": {"name": "r²SCAN+U (U = 2.5 eV on Fe) fit to collinear orders' energies, with a classical Monte Carlo", "program": "The DFT code and UppASD 6.0.2", "known_error": "On oxides and fluorides with a U it was mostly too low, and came within a quarter of the measured ordering temperature for 7 of 9 in our first test but only 1 of 11 in a second, where it gave 0.1 to 2 times the measured one, and it was far too high for a ferromagnetic iodide."}, "notes": ["These values belong to the calculated collinear order, which may well not be the real one, and another order would have others.", "The couplings are from the energies of collinear orders, with the relaxed crystal held. 13 runs were made, in cells of up to 64 atoms. The k-meshes have 16 to 27 points.", "The model leaves out anisotropy, which can hold a collinear order against a small gain.", "The Curie–Weiss temperature is much rougher than an ordering temperature, and can have the wrong sign where couplings compete.", "A coupling's neighbours are the number of such pairs that an atom of its first site has, on average.", "With the same couplings, quantum spins S would have mean-field and Curie–Weiss temperatures (S + 1)/S times as large as these classical ones.", "With a U the couplings and magnons may still be too strong. Classical spins order too low, which can hide that in the temperature.", "The remaining notes are on the crystal's structure and ground state.", "In our tests on oxides, the gap in r²SCAN with a U missed measured ones by 0.5 eV on average, and was about as often too wide as too narrow.", "r²SCAN+U can choose the wrong magnetic order, or give one to a crystal that really has none."], "caution": "Some of these results are doubtful; see the notes after them.", "values": {"curie_temperature_K": null, "mean_field_temperature_K": null, "curie_weiss_temperature_K": 0.26, "model_keeps_the_order": false, "magnon_bandwidth_meV": null, "mean_spins_with_what_they_induce_μB": {"Fe": 4.0}, "chief_couplings": [{"pair": "Fe–Fe", "distance_Å": 6.08, "neighbours": 4, "J_meV": 0.05}, {"pair": "Fe–Fe", "distance_Å": 7.43, "neighbours": 4, "J_meV": -0.02}, {"pair": "Fe–Fe", "distance_Å": 7.62, "neighbours": 4, "J_meV": -0.01}, {"pair": "Fe–Fe", "distance_Å": 7.93, "neighbours": 2, "J_meV": 0.0}]}, "structure": {"origin_choice": 2, "cell": {"a": 7.619, "c": 7.926}, "sites": [["Ba", "2a", 0.75, 0.25, 0], ["Fe", "2c", 0.25, 0.25, 0.1771], ["Si", "8j", 0.0422, 0.0422, 0.695], ["O", "4e", 0, 0, 0.5], ["O", "8i", 0.25, 0.0032, 0.7286], ["O", "8j", 0.0659, 0.0659, 0.1702]], "relaxed_in": "r²SCAN+U (U = 2.5 eV on Fe)", "starting_structure": "a calculated one from the Open Quantum Materials Database"}, "ground_state": {"method": "r²SCAN+U", "program": "dft", "energy_above_hull_meV_per_atom": 10, "magnetic_order": "ferromagnetic", "kind_of_order_is_decided_in_this_method": false}, "notes_on_the_results": {"notes": ["They are fitted to E = −Σ J e·e over pairs of unit vectors, so a positive J favours parallel spins. There are 4 couplings, out to 7.9 Å, which take in those of longer bonds. The fit misses the energies by 0.00 meV per spin, where those energies span 0.25 meV per spin. One of the orders lies 0.08 meV per spin below the calculated order.", "All of one atom's couplings add up to: Fe +0.07 meV.", "Cooled in UppASD, the model ends in another collinear order, 0.07 meV per spin below this order. That gain is 69.2% of the cooled state's energy. In that state the Fe–Fe pairs at 7.43 Å that are parallel in this order have a mean cosine of −1.00, and the Fe–Fe pairs at 7.93 Å that are parallel in this order have a mean cosine of −1.00.", "In a classical Monte Carlo (UppASD) the cooled state orders at 0.59 K, against 0.84 K in mean field. Since that state isn't the collinear order that was calculated, neither of its temperatures is given as a value.", "The remaining notes are on the crystal's structure and ground state.", "The crystal lies 10 meV per atom above another structure of this formula, a measured one (COD 9000418) in space group P4/ncc.", "The magnetic order is undecided, since the lowest states are too close to rank with confidence.", "The gap depends on the order: in r²SCAN+U and on the same k-points, another state, with opposed spins and no net moment, has a gap that is 0.16 eV wider."]}, "run_times": {"this_property": ["r²SCAN+U single point, 2 runs (32 atoms, 3×3×3 k-mesh, spin-polarised): 24 to 38 s each on 4 vCPUs (AMD EPYC).", "r²SCAN+U single point, 11 runs (64 atoms, spin-polarised): from 14 s to 33 s (both of those: 18 k-points) on 16 vCPUs (AMD EPYC), summing to 4.2 min.", "UppASD, classical Heisenberg Monte Carlo temperature scan with the model's ground state (2 spins and 14 couplings per cell, supercells of some thousands of spins): 37 s on 16 vCPUs (AMD EPYC).", "Together these used 81 vCPU-minutes."]}}